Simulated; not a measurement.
{"formula": "Sm2O3", "space_group": "C2/m", "property": "the gap in a hybrid whose share of exact exchange follows the crystal's screening", "method": {"name": "a dielectric-dependent hybrid, starting from the crystal as relaxed in r²SCAN", "program": "dft", "run_in": "DD-r²SCANH", "in_general": "DD-r²SCANH is r²SCAN with a share 1/ε∞ of exact exchange at every range. Elements beyond Ni bring spin–orbit coupling, except beside some lanthanides. Zero-point motion, narrowing wide gaps by up to 1 eV, is omitted. Allowing for both, over 39 solids (Riemelmoser et al., 2026, Nat. Commun. 17, 8323) its mean error was 0.1 eV for gaps under 4.5 eV and 0.4 above. HSE06 rivals it only below 2 eV. The DFT code gives the permittivity and the levels, and our own scripts find the band edges among them.", "caveats": ["This hybrid has no fitted number, but its authors chose r²SCAN as its base by agreement with measured band gaps, and this crystal may have been among those compared.", "Our PAW files hold the 4f electrons of Sm in the core, as those of a trivalent ion, so its 4f moments and levels are left out unless a method treats that shell by name."]}, "notes": ["The DFT code calculated the crystal as relaxed in r²SCAN, with no atom moved, in the dielectric-dependent hybrid DD-r²SCANH, which here is r²SCAN with 23.6% exact exchange at every range.", "The 4f electrons of Sm are held in the core, so this is the gap between the other bands, and any 4f level inside it is missed. The hybrid's stated error wasn't measured on such crystals.", "The DFT code can't include spin–orbit coupling with that core."], "structure": {"cell": {"a": 14.233, "b": 3.614, "c": 8.856, "beta": 99.92}, "sites": [["Sm", "4i", 0.1348, 0, 0.4879], ["Sm", "4i", 0.1904, 0, 0.1377], ["Sm", "4i", 0.4663, 0, 0.188], ["O", "2a", 0, 0, 0], ["O", "4i", 0.027, 0, 0.6558], ["O", "4i", 0.2963, 0, 0.3744], ["O", "4i", 0.3248, 0, 0.0279], ["O", "4i", 0.3712, 0, 0.7155]], "relaxed_in": "r²SCAN", "starting_structure": "a measured one from the Crystallography Open Database"}, "values": {"band_gap_by_DD-r²SCANH_in_eV": 6.21, "excess_of_the_least_direct_gap_over_the_band_gap_by_DD-r²SCANH_in_eV": 0.14, "electronic_permittivity_by_r²SCAN": 4.24}, "notes_on_the_results": {"notes": ["That share is the inverse of the electronic permittivity, which by perturbation theory in r²SCAN is 4.24, the mean of the principal values 4.12, 4.30 and 4.30.", "Band gap in DD-r²SCANH, without spin–orbit coupling: 6.21 eV, indirect, from Γ to the zone-boundary point k = (1, 0, 0). The least direct gap is 6.36 eV, at a point near k = (0.88, 0, −0.06). Here k is in the reciprocal axes of the conventional cell."]}, "run_times": {"this_calculation": ["r²SCAN DFPT permittivity and Born charges with their ground state (15 atoms, 60 k-points, 80-point k-mesh for the field's response in a reduced basis): 2.2 min on 16 vCPUs (Intel Xeon).", "r²SCAN-based global hybrid single point with band energies (15 atoms, 25 k-points, bands at 8 k-points): 86 s on 16 vCPUs (AMD EPYC).", "Together these used 58 vCPU-minutes."]}}